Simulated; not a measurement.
{"formula": "In3TeCl7", "space_group": "Cm", "property": "one free layer's structure and bands, and the energy to peel it off the crystal", "method": {"name": "r²SCAN+rVV10, with HSE06 for the gap that is marked so", "program": "dft", "known_error": "In our tests its exfoliation energies lay within the wide scatter of measurements for three crystals and 35% under the one measurement for a fourth, the gaps of 11 monolayers were on average a fifth narrower than tunnelling spectra give on a substrate (which itself narrows them), and the ionisation energies of three dichalcogenides were within 0.15 eV of the usual values on a substrate, so that with the narrow gaps their affinities came out 0.4 to 0.6 eV too large, while wide-gap BN's ionisation energy was 1.5 eV too small. Those tests were all without HSE06."}, "notes": ["A layer's two faces differ, and the crystal's layers all point one way, so the free layer's energy includes that of the field across it, which the crystal lacks.", "The layer is polar, so its ionisation energies and affinities are for its lower face and then its upper one, by the heights in its structure.", "The layer's other figures leave out spin–orbit coupling.", "The shortest contact between the crystal's layers is Te–Cl.", "The layer was relaxed with about 14 Å of vacuum between its images, keeping its symmetry, and wasn't tested for distortions or unstable vibrations. Its cell is converged to about 0.3% by its stress, with any steps made between relaxations in fixed cells.", "The space group and the ground state are the bulk crystal's, as are the sizes of the errors in the later notes, though their warnings about the method hold for the layer too.", "The remaining notes are on the crystal's structure and ground state.", "The gap of a halide in r²SCAN+rVV10 is typically 25 to 35% too narrow, by our tests.", "With spin–orbit coupling a gap in r²SCAN+rVV10 is usually too narrow, so it needn't be nearer the real one than the gap without."], "caution": "Some of these results are doubtful; see the notes after them.", "structure": {"free_layer": {"layer_group_in_its_standard_setting": "p3m1", "cell": {"a": 7.622, "b": 7.622, "gamma": 120.0}, "columns": ["element", "x", "y", "height_Å"], "atoms": [["In", 0.3195, 0.1597, 0.182], ["In", 0.8403, 0.1597, 0.182], ["In", 0.8403, 0.6805, 0.182], ["Te", 0.0, 0.0, -1.68], ["Cl", 0.5071, 0.0141, -1.076], ["Cl", 0.5071, 0.4929, -1.076], ["Cl", 0.9859, 0.4929, -1.076], ["Cl", 0.6667, 0.3333, 1.654], ["Cl", 0.157, 0.314, 1.68], ["Cl", 0.157, 0.843, 1.68], ["Cl", 0.686, 0.843, 1.68]], "relaxed_in": "r²SCAN+rVV10"}, "bulk_crystal": {"cell": {"a": 13.206, "b": 7.62, "c": 8.916, "beta": 136.37}, "sites": [["In", "2a", 0, 0, 0], ["In", "4b", 0.2378, 0.239, 0.9931], ["Te", "2a", 0.3052, 0, 0.2936], ["Cl", "2a", 0.1934, 0, 0.7456], ["Cl", "2a", 0.7104, 0, 0.7557], ["Cl", "2a", 0.7634, 0, 0.1951], ["Cl", "4b", 0.459, 0.2661, 0.7517], ["Cl", "4b", 0.5061, 0.2591, 0.2029]], "relaxed_in": "r²SCAN+rVV10", "starting_structure": "a calculated one from the Alexandria database"}}, "values": {"exfoliation_energy_meV_per_Å2": 10.1, "exfoliation_energy_meV_per_atom": 46, "exfoliation_energy_from_a_better_stacking_meV_per_Å2": 10.3, "layer_band_gap_eV": 2.9, "layer_gap_is_direct": true, "layer_valence_top_at": "Γ", "layer_conduction_bottom_at": "Γ", "layer_band_gap_hse06_eV": 3.45, "layer_band_gap_with_spin_orbit_eV": 2.69, "layer_ionisation_energy_eV": [6.92, 7.26], "layer_electron_affinity_eV": [4.02, 4.36], "layer_step_in_vacuum_level_eV": 0.34, "layer_magnetic_order": "none", "layer_thickness_between_outermost_nuclei_Å": 3.36, "layer_strain_when_freed_percent": 0.0, "layer_spacing_in_the_crystal_Å": 6.15, "shortest_contact_between_layers_Å": 3.59}, "ground_state": {"method": "r²SCAN+rVV10", "program": "dft", "energy_above_hull_meV_per_atom": 37, "magnetic_order": "none"}, "notes_on_the_results": {"notes": ["By an estimate from runs of rigid layers, the crystal would gain 0.2 meV/Å² by sliding its layers to another stacking.", "Where the edges lie is less sure than the gap, since other valleys may come close.", "In HSE06, by the DFT code, at the same positions and without spin–orbit coupling or a dipole correction, the layer's gap is 3.45 eV, direct or nearly so. The crystal's gap in HSE06 is 3.05 eV.", "In the DFT code's r²SCAN+rVV10, with no dipole correction, the layer's gap is 2.69 eV with spin–orbit coupling and 2.89 eV without."]}, "run_times": {"this_property": ["r²SCAN+rVV10 single point, 11 runs (11 atoms): from 12 s (9 k-points, cell with vacuum) to 34 s (45 k-points) on 4 vCPUs (Intel Xeon), summing to 4.6 min.", "r²SCAN+rVV10 relaxation in a fixed cell, 3 runs (11 atoms, 9 k-points, cell with vacuum): from 12 s (6 steps) to 21 s (5 steps) on 16 vCPUs (Intel Xeon), summing to 46 s.", "r²SCAN+rVV10 single point with band energies, 4 runs (11 atoms, 9 k-points, cell with vacuum): from 22 s (bands at 6 k-points) to 57 s (bands at 14 k-points) on 4 vCPUs (Intel Xeon), summing to 2.3 min.", "HSE06 single point (11 atoms, 18 k-points, cell with vacuum): 12 s on 32 vCPUs (Intel Xeon).", "HSE06 single point (11 atoms, 32 k-points): 24 s on 16 vCPUs (Intel Xeon).", "r²SCAN+rVV10+SOC single point with band energies, 2 runs (11 atoms, 9 k-points, cell with vacuum): 22 s (with a search for the band edges over many further k-points) and 71 s (bands at 7 k-points) on 16 vCPUs (Intel Xeon).", "Together these used 78 vCPU-minutes."]}}